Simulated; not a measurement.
{"formula": "AcNp2F11", "space_group": "Ibam", "property": "magnetic ground state among collinear orders", "method": {"name": "r²SCAN+U (U = 1 eV on Np)", "program": "dft", "known_error": "Our tests don't give its error for the magnetic order of a compound of Np or Pu, and it can choose the wrong order, or give one to a crystal that really has none."}, "notes": ["The moments are spins alone, and a site's is that within a sphere whose radius is about 0.4 of its atom's shortest bond.", "The values with spin–orbit coupling rest on a further run, with no atom moved and the spins started along c. All the others leave it out. A small change in an actinide's spin doesn't show that the coupling matters little.", "The moments on neptunium are the spins alone, without the orbital moment, which opposes the spin and is usually as large or larger. The real moments on neptunium, and their order, may be quite different, or they may vanish.", "With spin–orbit coupling a gap in r²SCAN+U is usually too narrow, so it needn't be nearer the real one than the gap without."], "caution": "Some of these results are doubtful; see the notes after them.", "structure": {"cell": {"a": 8.465, "b": 10.636, "c": 11.789}, "sites": [["Ac", "4a", 0, 0, 0.25], ["Np", "8j", 0.1454, 0.3202, 0], ["F", "4d", 0.5, 0, 0], ["F", "8j", 0.13, 0.7187, 0], ["F", "16k", 0.0922, 0.1866, 0.137], ["F", "16k", 0.2285, 0.0707, 0.3709]], "relaxed_in": "r²SCAN+U (U = 1 eV on Np)", "starting_structure": "a calculated one from the Alexandria database"}, "values": {"magnetic_order": "antiferromagnetic", "kind_of_order_is_decided_in_this_method": false, "net_moment_μB_per_formula_unit": 0.0, "site_moments_μB": {"Np": [2.59, -2.59]}, "with_spin_orbit": {"sizes_of_spin_moments_μB": {"Np": 2.46}}, "without_it_on_the_same_k_points": {"sizes_of_spin_moments_μB": {"Np": 2.59}}, "list_of_orders": [{"order": "spins opposed in all of the Np–Np pairs at 4.49 Å, all at 4.55 Å and none at 6.33 Å", "energy_meV_per_magnetic_atom": -1.0}, {"order": "the ground state's order (spins opposed in all of the Np–Np pairs at 4.49 Å, all at 4.55 Å and all at 6.33 Å)", "energy_meV_per_magnetic_atom": -0.9}, {"order": "spins opposed in all of the Np–Np pairs at 4.49 Å, none at 4.55 Å and none at 6.33 Å", "energy_meV_per_magnetic_atom": -0.5}, {"order": "spins opposed in all of the Np–Np pairs at 4.49 Å, none at 4.55 Å and all at 6.33 Å", "energy_meV_per_magnetic_atom": -0.5}, {"order": "parallel spins", "energy_meV_per_magnetic_atom": 0}]}, "ground_state": {"method": "r²SCAN+U", "program": "dft", "energy_above_hull_meV_per_atom": 41}, "notes_on_the_results": {"notes": ["By their coarse meshes of k-points, the list's energies can be several meV off.", "The magnetic order is undecided, since the lowest states are too close to rank with confidence. One of them has a net moment of 3.0 μB per formula unit, and the values are for another. Spins are opposed in all of the Np–Np pairs at 4.49 Å and in all at 4.55 Å. The spins form alternating (010) layers, 1.5 to 3.8 Å apart. The pairs that F bridges at over 140° are Np–F–Np at 4.49 Å (160°) and 4.55 Å (180°), all opposed.", "This is the lowest state found from ten collinear starts. The list's distances and energies, per Np, are from rougher runs with fewer k-points, on the structure relaxed from parallel spins. With the full k-points, and relaxed only where that promised a gain, this state lies 0.9 meV per Np below parallel spins. Relaxing this order promised next to no gain, so its structure is the one to which the parallel start relaxed. The gap depends on the order: in r²SCAN+U and on the same k-points, another state, with a net moment of 3.0 μB per formula unit, has a gap that is 0.13 eV narrower. In the rougher runs, an opposed order at −0.9 meV per Np has a gap in r²SCAN+U that is 0.21 eV wider than parallel spins'. The list leaves out further states, from −0.5 up.", "The electrons with a U may settle in several states, and this is the lowest that a search found in this cell. A run that starts from free atoms' orbitals, with high parallel spins, ends instead in another insulating state. That lies 33 meV per atom above the lowest state that a search of the orbitals finds, with both on a starting guess that a learned potential had relaxed and DFT hadn't."]}}